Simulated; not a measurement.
{"formula": "U2Am3O10", "space_group": "C2/m", "property": "relaxed structure and formation energy", "method": {"name": "r²SCAN+U (U = 1 eV on uranium)", "program": "dft", "known_error": "On oxides and halides of Ce and uranium in our tests, it missed measured formation enthalpies by 0.04 eV per atom on average."}, "notes": ["DFT took every step of the relaxation. No distortion of lower symmetry was looked for, except any that an order of spins or orbitals brings, so the crystal may be unstable against one.", "The values with spin–orbit coupling rest on a further run, with no atom moved and the spins started along c. All the others leave it out.", "The hull is built from a list of measured and predicted phases of these elements, in the same method. Most of those were relaxed by a learned potential and then loosely by DFT, which in a few left the potential's cell as it was.", "The energies of the metals with a U, and of O₂, F₂ and Cl₂, each have a shift that is fitted to measured formation enthalpies.", "The density takes Am's mass number as 243.", "The states at the Fermi level are averaged over about 0.1 eV.", "A label such as Am1 counts that element's sites, in the structure's order.", "Our list of phases has no other structure of this formula, so none was compared.", "Nearly all the compounds of Am from which the hull is built are copies of like elements' compounds, so a missing competing phase is likelier than usual.", "A partly filled 5f shell has several states in r²SCAN, and a calculation can end in one that is up to 0.1 eV per atom above the lowest, with another gap and another ranking of the magnetic orders. In our tests against measurement, r²SCAN bound trivalent americium too weakly, by about 0.8 eV for each Am atom, and tetravalent by 0.4. So it can make americium divalent where it really isn't.", "The formation energy isn't corrected for spin–orbit coupling.", "r²SCAN+U can choose the wrong magnetic order, or give one to a crystal that really has none."], "caution": "Some of these results are doubtful; see the notes after them.", "values": {"formation_energy_eV_per_atom": -3.495, "energy_above_hull_meV_per_atom": 8, "band_gap_eV": 0.0, "states_at_fermi_level_per_eV_per_atom": 0.44, "unenhanced_sommerfeld_coefficient_mJ_per_K2_per_mol_of_atoms": 1.05, "density_g_per_cm3": 11.41, "volume_Å3_per_atom": 13.25, "magnetic_order": "ferromagnetic", "kind_of_order_is_decided_in_this_method": true, "net_moment_μB_per_formula_unit": 19.0, "band_gap_with_spin_orbit_eV": 0.0, "states_at_fermi_level_with_spin_orbit_per_eV_per_atom": 0.5, "dimensions_of_bonding": 3, "is_polar": false, "nearest_neighbours_Å": {"U–O": 2.2, "Am–O": 2.35}, "neighbours": {"U": "8 O at 2.20 to 2.41 Å [UO₈ cube]", "Am1": "8 O at 2.39 Å [AmO₈ cube]", "Am2": "8 O (2 at 2.35, 4 at 2.39 and 2 at 2.41 Å) [AmO₈ cube]", "O1": "2 U at 2.32 Å and 2 Am at 2.35 Å", "O2": "2 U at 2.23 and 2.41 Å and 2 Am at 2.39 Å", "O3": "1 U at 2.20 Å and 3 Am (2 at 2.39 and 1 at 2.41 Å)"}, "shortest_distances_of_other_pairs_Å": {"Am–Am": 3.72, "U–Am": 3.75, "U–U": 3.85}, "lowest_mixture_of_other_formulas": [{"formula": "UAm2O6", "space_group": "Immm", "share_of_atoms": 0.6, "formation_energy_eV_per_atom": -3.459, "structure_is_by_analogy": true}, {"formula": "UAmO4", "space_group": "R-3m", "share_of_atoms": 0.4, "formation_energy_eV_per_atom": -3.568, "structure_is_by_analogy": true}], "energy_above_that_mixture_meV_per_atom": 8}, "structure": {"cell": {"a": 11.914, "b": 5.408, "c": 8.463, "beta": 133.2}, "sites": [["U", "4i", 0.1979, 0, 0.7969], ["Am", "2a", 0, 0, 0], ["Am", "4i", 0.3993, 0, 0.5971], ["O", "4h", 0, 0.2346, 0.5], ["O", "8j", 0.1046, 0.249, 0.8931], ["O", "8j", 0.2042, 0.2574, 0.2911]], "relaxed_in": "r²SCAN+U (U = 1 eV on uranium)", "before_relaxation": {"source": "a guess, made by putting other elements into another crystal's structure, with its cell estimated from like compounds, by learned potentials and a fit to DFT's volumes", "space_group": "C2/m", "cell": {"a": 11.877, "b": 5.411, "c": 8.407, "beta": 132.99}, "sites": [["U", "4i", 0.1962, 0, 0.7949], ["Am", "2a", 0, 0, 0], ["Am", "4i", 0.3987, 0, 0.5968], ["O", "4h", 0, 0.228, 0.5], ["O", "8j", 0.1077, 0.2477, 0.894], ["O", "8j", 0.2061, 0.2609, 0.289]]}}, "notes_on_the_results": {"notes": ["Through its 8 O, U shares edges with 3 U and 9 Am. Through its 8 O, each Am shares edges with 6 U and 6 Am.", "The formation energy is relative to uranium's fitted energy, distorted double hcp Am (antiferromagnetic in r²SCAN, unlike the real metal) and O₂'s fitted energy.", "The relaxed crystal is itself among the listed phases, one built by analogy with a form of Nd₃U₂O₁₀.", "The moments on uranium and americium are the spins alone, without the orbital moment, which opposes the spin and is usually as large or larger. The real moments on uranium and americium, and their order, may be quite different, or they may vanish.", "Uranium and americium have no stable isotopes, so this crystal is radioactive.", "Occupations of the f shells' natural orbitals, out of 1 for each spin, with U = 1 eV on uranium: U, majority 0.90, 0.27, 0.26, 0.13, 0.12, 0.10, 0.09 and minority 0.20, 0.13, 0.10, 0.08, 0.07 × 2, 0.05. These 5f orbitals are found without spin–orbit coupling, which would mix them, so the real states are combinations of them.", "The electrons with a U may settle in several states, and this is the lowest that a search found in this cell.", "r²SCAN puts the filled 5f levels of americium too high and the empty ones too low, which can close a gap, and then makes its magnetic order unreliable. Such salts are usually insulators, so the real crystal may well have a gap."]}, "run_times": {"relaxation_and_ground_state": ["r²SCAN+U single point, 4 runs (15 atoms, spin-polarised): from 49 s (36 k-points, light settings) to 1.7 min (45 k-points) on 4 vCPUs (Intel Xeon), summing to 4.6 min.", "r²SCAN+U single point, 33 runs (spin-polarised): from 24 s (15 atoms, 96 k-points, light settings) to 4.7 min (30 atoms, 288 k-points) on 16 vCPUs (Intel Xeon), summing to 59 min.", "r²SCAN+U single point (30 atoms, 288 k-points, spin-polarised): 9.5 min on 32 vCPUs (Intel Xeon).", "r²SCAN+U search for the lowest filling of the orbitals, 2 runs (15 atoms, 18 k-points, spin-polarised, light settings): 50 to 91 s each on 4 vCPUs (Intel Xeon).", "r²SCAN+U relaxation, 3 runs (spin-polarised): from 5.5 min (15 atoms, 200 k-points, 7 steps) to 40 min (30 atoms, 120 k-points, 11 steps) on 16 vCPUs (Intel Xeon), summing to 56 min.", "r²SCAN+U single point with band energies, 2 runs (15 atoms, 576 k-points, spin-polarised): 3.0 min (bands at 26 k-points) and 5.0 min (bands at 324 k-points) on 16 vCPUs (Intel Xeon).", "r²SCAN+U single point with density of states (15 atoms, 135 k-points, 1,080-point k-mesh for the density of states, spin-polarised): 94 s on 16 vCPUs (Intel Xeon).", "r²SCAN+U+SOC single point with density of states (15 atoms, 135 k-points, 1,080-point k-mesh for the density of states): 15 min on 16 vCPUs (Intel Xeon).", "Together these used 43 vCPU-hours."]}}